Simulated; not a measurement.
{"formula": "Sc4IrIn3", "space_group": "P4/mmm", "property": "magnetic moments under pressure", "method": {"name": "r²SCAN, from cells of slightly less and more volume with the shape and atoms relaxed, at 0 K", "program": "dft", "known_error": "In our tests of r²SCAN on three strongly magnetic metals, the net moment's fall with pressure was within 12% of the measured one in two of them, but three times too small in YFe₂, and in 29 crystals whose d ln m/d ln V was 1 or more, another meta-GGA found no magnetic order in half, and typically differed by a factor of two in the rest."}, "notes": ["The values leave out spin–orbit coupling.", "The remaining notes are on the crystal's structure and ground state.", "r²SCAN can give a metal moments that are too large, or that the real one lacks, and can choose the wrong order."], "caution": "The crystal's structure or ground state is in some doubt; see the notes after the results.", "values": {"log_moment_slope_with_log_volume": 0.7, "hydrostatic_bulk_modulus_GPa": 84.8}, "structure": {"cell": {"a": 3.162, "c": 16.715}, "sites": [["Sc", "2g", 0, 0, 0.0992], ["Sc", "2g", 0, 0, 0.3673], ["Ir", "1c", 0.5, 0.5, 0], ["In", "1d", 0.5, 0.5, 0.5], ["In", "2h", 0.5, 0.5, 0.2368]], "relaxed_in": "r²SCAN", "starting_structure": "a calculated one from the Alexandria database"}, "ground_state": {"method": "r²SCAN", "program": "dft", "energy_above_hull_meV_per_atom": 5, "magnetic_order": "antiferromagnetic", "kind_of_order_is_decided_in_this_method": false}, "notes_on_the_results": {"notes": ["With 2% less and more volume (steps of 0.02 in ln V), and the shape and atoms relaxed, in the same magnetic order, the pressure changes by +1.77 and −1.62 GPa, which is a bulk modulus of 84.8 GPa. Each 1% of volume changes a by 0.32% and c by 0.36%.", "The integral of the spin density's size, which is 0.15 μB per atom, changes by −1.36% when squeezed and by +1.44% when stretched, so d ln m/d ln V is 0.70.", "The remaining notes are on the crystal's structure and ground state.", "The magnetic order is undecided, since the lowest states are too close to rank with confidence."]}, "run_times": {"this_property": ["r²SCAN relaxation in a fixed cell, 7 runs (8 atoms, 484 k-points, spin-polarised): from 26 s (2 steps) to 40 s (3 steps) on 16 vCPUs (AMD EPYC), summing to 3.5 min."]}}